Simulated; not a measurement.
{"formula": "V2AlC", "space_group": "R-3m", "property": "orbital make-up of the electronic states", "method": {"name": "r²SCAN, with Löwdin's projections of the states", "program": "our DFT code", "known_error": "In our tests on 61 crystals, our DFT code and VASP agreed within 0.05 eV on a centre and 1 point on a share nine times in ten, but another choice of orbitals often changes a share by 10 to 60% of itself, and typically moves a centre by 0.1 eV, or by 0.3 for an early metal's d and 0.7 for a metal's p."}, "notes": ["Our DFT code projects the states on free atoms' orbitals, made orthogonal by Löwdin's method, and our own script averages over energy, so counts and shares are approximate.", "A shell's centre is the mean energy of the middle 80% of its filled states, over all its element's atoms, and its marks are the means around their 10% and 90% points. Its count includes its share of the bonds, so a formally empty shell has one too.", "Energies are from the Fermi level, and states are counted down to −17 eV. A shell may have gaps between its marks, so its centre is a mean and needn't be a level. Weight in a distant band can pull a mark far out, and the centre too.", "Densities of states are of both spins, and are converged to about 5%, except beside narrow peaks and in dips. Those at the Fermi level are averaged over about 0.1 eV, so beside a steep edge they take in its tail.", "The rest of the states lies in shells that aren't named, such as most elements' outer s, or in no orbital, as between the atoms. Most metals' empty p shells aren't projected on, so their neighbours' counts and shares take in part of that weight."], "caution": "The crystal's structure or ground state is in some doubt; see the notes after the results.", "structure": {"cell": {"a": 2.889, "c": 20.07}, "sites": [["V", "6c", 0, 0, 0.2223], ["Al", "3a", 0, 0, 0], ["C", "3b", 0, 0, 0.5]], "relaxed_in": "r²SCAN", "starting_structure": "a calculated one from the Alexandria database"}, "values": {"filled_shells": {"V 3d": {"electrons_per_atom": 3.9, "centre_eV": -2.49, "lower_mark_eV": -6.3, "upper_mark_eV": -0.3}, "Al 3p": {"electrons_per_atom": 2.3, "centre_eV": -3.3, "lower_mark_eV": -7.2, "upper_mark_eV": -1.0}, "C 2p": {"electrons_per_atom": 3.3, "centre_eV": -4.56, "lower_mark_eV": -6.2, "upper_mark_eV": -3.1}}, "states_at_the_fermi_level_per_eV_per_atom": 0.88, "mean_states_per_eV_per_atom_in_ranges_from_the_fermi_level": {"−1.5 to 0 eV": 0.58, "−0.3 to 0 eV": 0.73, "0 to 0.3 eV": 0.56, "0 to 1.5 eV": 0.68}, "shares_at_the_fermi_level_percent": {"V 3d": 83, "Al 3p": 5, "C 2p": 3, "the rest": 9}, "states_at_the_fermi_level_per_eV_per_atom_of_its_element": {"V 3d": 1.45, "Al 3p": 0.17, "C 2p": 0.096}}, "ground_state": {"method": "r²SCAN", "program": "our DFT code", "energy_above_hull_meV_per_atom": 95, "magnetic_order": "antiferromagnetic", "kind_of_order_is_decided_in_this_method": false}, "notes_on_the_results": {"notes": ["Within 1.5 eV of the Fermi level the density of states, per eV and atom and averaged over about 0.1 eV, is highest (1.40) at +0.70 eV. It stays above half of that from +0.48 to +0.93 eV. Within 1.5 eV of the Fermi level it is lowest (0.36) at −1.15 eV.", "The remaining notes are on the crystal's structure and ground state.", "The crystal lies 95 meV per atom above another structure of this formula, one from the Materials Project in space group P6_3/mmc.", "The magnetic order is undecided, since the lowest states are too close to rank with confidence. DFT often gives a metal weak moments that the real one lacks, so this one's may not be real."]}, "run_times": {"this_property": ["Our DFT code, r²SCAN single point with density of states (8 atoms, 14×14×14 k-mesh, 26×26×26 k-mesh for the density of states, spin-polarised): 41 s on 16 vCPUs (AMD EPYC)."]}}